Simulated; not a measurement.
{"formula": "Mg2CrNb2O8", "space_group": "C2/c", "property": "magnetic ordering temperature, exchange couplings and magnons", "method": {"name": "r²SCAN+U (U = 1 eV on Cr) fit to collinear orders' energies, with a classical Monte Carlo", "program": "The DFT code and UppASD 6.0.2", "known_error": "On oxides and fluorides with a U it was mostly too low, and came within a quarter of the measured ordering temperature for 7 of 9 in our first test but only 1 of 11 in a second, where it gave 0.1 to 2 times the measured one, and it was far too high for a ferromagnetic iodide."}, "notes": ["The couplings are from the energies of collinear orders, with the relaxed crystal held. 13 runs were made, in cells of up to 52 atoms. The k-meshes have 36 to 75 points.", "The Curie–Weiss temperature is much rougher than an ordering temperature, and can have the wrong sign where couplings compete.", "A coupling's neighbours are the number of such pairs that an atom of its first site has, on average.", "With the same couplings, quantum spins S would have mean-field and Curie–Weiss temperatures (S + 1)/S times as large as these classical ones.", "With a U the couplings and magnons may still be too strong. Classical spins order too low, which can hide that in the temperature.", "The remaining notes are on the crystal's structure and ground state.", "In our tests on oxides, the gap in r²SCAN with a U missed measured ones by 0.5 eV on average, and was about as often too wide as too narrow.", "r²SCAN+U can choose the wrong magnetic order, or give one to a crystal that really has none."], "caution": "Some of these results are doubtful; see the notes after them.", "values": {"neel_temperature_K": 13, "mean_field_temperature_K": 75, "curie_weiss_temperature_K": -83, "model_keeps_the_order": true, "magnon_bandwidth_meV": 9.2, "fastest_magnon_speed_km_per_s": 2.9, "mean_spins_with_what_they_induce_μB": {"Cr": 4.0}, "chief_couplings": [{"pair": "Cr–Cr", "distance_Å": 3.12, "neighbours": 2, "spins": "opposed", "J_meV": -10.3}, {"pair": "Cr–Cr", "distance_Å": 4.92, "neighbours": 2, "spins": "opposed", "J_meV": 0.15}, {"pair": "Cr–Cr", "distance_Å": 5.13, "neighbours": 2, "spins": "parallel", "J_meV": -1.1}, {"pair": "Cr–Cr", "distance_Å": 5.97, "neighbours": 2, "spins": "parallel", "J_meV": 0.7}]}, "structure": {"cell": {"a": 19.036, "b": 5.975, "c": 5.13, "beta": 90.6}, "sites": [["Mg", "8f", 0.2291, 0.1407, 0.2468], ["Cr", "4e", 0, 0.1491, 0.25], ["Nb", "8f", 0.1167, 0.3349, 0.7414], ["O", "8f", 0.0583, 0.1323, 0.5774], ["O", "8f", 0.0719, 0.3882, 0.0745], ["O", "8f", 0.1878, 0.3969, 0.4528], ["O", "8f", 0.1909, 0.1451, 0.8816]], "relaxed_in": "r²SCAN+U (U = 1 eV on Cr)", "starting_structure": "a calculated one from the Materials Project"}, "ground_state": {"method": "r²SCAN+U", "program": "dft", "energy_above_hull_meV_per_atom": 61, "magnetic_order": "antiferromagnetic"}, "notes_on_the_results": {"notes": ["They are fitted to E = −Σ J e·e over pairs of unit vectors, so a positive J favours parallel spins. There are 5 couplings, out to 9.9 Å, which take in those of longer bonds. Of the couplings, 1 is too small to tell from none, and taken as none. The fit misses the energies by 0.06 meV per spin, where those energies span 22 meV per spin.", "All of one atom's couplings add up to: Cr +19.4 meV. In such a sum each counts as positive where it favours this order. In the model, parallel spins lie 20 meV per spin above this order, with the structure held.", "In the model this order is stable against every small turn, so no spiral, canting or other order lies lower.", "In one direction its order has next to no stiffness, since its layers or chains are hardly coupled or since couplings cancel, and a lone layer or chain of such spins never quite orders. So the Monte Carlo's figure is only an estimate: the temperature at which the order spreads across the finite sample that was simulated, or across one of its layers. Whether and where the real crystal orders would depend on its anisotropy and on quantum fluctuations, which are left out.", "The magnons are from linear spin-wave theory without anisotropy. The long waves' speed in the slowest direction couldn't be settled.", "The remaining notes are on the crystal's structure and ground state.", "The crystal's relaxation began in space group Cc with 26 atoms in the primitive cell, and ended within 0.03 Å of the higher symmetry of space group C2/c."]}, "run_times": {"this_property": ["r²SCAN+U single point, 13 runs (spin-polarised): from 22 s (26 atoms, 75 k-points) to 63 s (52 atoms, 36 k-points) on 16 vCPUs (AMD EPYC), summing to 11 min.", "UppASD, classical Heisenberg Monte Carlo temperature scan with the model's ground state and spin waves (2 spins and 8 couplings per cell, supercells of some thousands of spins): 24 s on 16 vCPUs (AMD EPYC).", "Together these used 2.9 vCPU-hours."]}}